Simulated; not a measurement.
{"formula": "V6Zn", "space_group": "R-3", "property": "electric field gradients and quadrupole couplings", "method": {"name": "r²SCAN", "program": "dft", "known_error": "In our tests on 74 crystals, none a known magnet or with a U, 83 quadrupole couplings lay typically 10% from the measured ones, but small ones can be far off, and in four salts with nearly degenerate d orbitals Fe's Mössbauer splittings were mostly 1.6 to 3 times too large."}, "notes": ["The gradients are for atoms at rest. Vzz is the tensor's principal value of largest size. A coupling is the size of eQVzz/h, for the isotope's tabulated quadrupole moment Q (Stone, IAEA, INDC(NDS)-0833, 2021).", "The gradients are those of the magnetic state, whose order, uneven filling of the orbitals or slight distortion can give a site a gradient or an asymmetry that the structure's symmetry forbids. Where it makes a site's atoms differ, the largest is given. An NQR line leaves out the hyperfine field of that order, which would split it."], "caution": "Some of these results are doubtful; see the notes after them.", "values": {"sites": {"V": {"Vzz_1e21_V_per_m2": 3.07, "asymmetry": 0.5, "Vzz_axis": "at 59° to its shortest bond (to V)", "isotope": "51V", "quadrupole_coupling_size_MHz": 3.86, "highest_NQR_line_MHz": 0.806}, "Zn": {"Vzz_1e21_V_per_m2": 3.19, "asymmetry": 0.0, "isotope": "67Zn", "quadrupole_coupling_size_MHz": 9.42, "highest_NQR_line_MHz": 2.83}}}, "structure": {"cell": {"a": 11.458, "c": 2.492}, "sites": [["V", "18f", 0.0493, 0.2431, 0.6479], ["Zn", "3a", 0, 0, 0]], "relaxed_in": "r²SCAN", "starting_structure": "a guess, made by putting other elements into another crystal's structure, and relaxing or resizing it with learned potentials"}, "ground_state": {"method": "r²SCAN", "program": "dft", "energy_above_hull_meV_per_atom": 6, "magnetic_order": "antiferromagnetic"}, "notes_on_the_results": {"notes": ["By Löwdin's projections, V's d orbitals hold 4.06 electrons, and dxy + dx²−y² − (dxz + dyz)/2 − dz² is +0.08, with z along the axis of Vzz. These counts move charge from anions to cations, so they compare only between sites with like neighbours, and to about 0.03 electron. A positive imbalance makes Vzz more positive, but uneven p orbitals, which aren't counted, often outweigh it.", "At Zn, a coarser mesh of k-points may change the gradient by up to a quarter, or by 0.04 × 10²¹ V/m² where it is small.", "The remaining notes are on the crystal's structure and ground state.", "DFT often gives a metal weak moments that the real one lacks, so this one's may not be real."]}, "run_times": {"this_property": ["r²SCAN single point with electric field gradients, 2 runs (14 atoms, spin-polarised): 30 s (490 k-points) and 65 s (1,080 k-points) on 16 vCPUs (AMD EPYC).", "r²SCAN single point (14 atoms, 640 k-points, spin-polarised): 45 s on 16 vCPUs (AMD EPYC).", "Together these used 37 vCPU-minutes."]}}